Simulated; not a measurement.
{"formula": "SnGeF6", "space_group": "Fm-3m", "property": "refractive index and optical absorption", "method": {"name": "r²SCAN by independent particles, moved to HSE06's gap, without excitons, local fields, phonons or spin–orbit coupling", "program": "dft", "known_error": "In our tests on 54 crystals with direct gaps over 1.2 eV, it missed the refractive index measured below the gap by 3% on average, while Abbe numbers were about a quarter too high, and absorption near the edge was often only half the measured."}, "notes": ["The onsets rest on HSE06's gap, which is too narrow in such halides, and leave out excitons, which lower a real edge and so take back part of that error. In our tests on five, that gap lay from 1.5 eV under the measured edge of absorption to 0.3 above it.", "The remaining notes are on the crystal's structure and ground state.", "The gap of a halide in r²SCAN is typically 25 to 35% too narrow, by our tests."], "structure": {"cell": {"a": 8.378}, "sites": [["Sn", "4a", 0, 0, 0], ["Ge", "4b", 0.5, 0.5, 0.5], ["F", "24e", 0.2845, 0, 0]], "relaxed_in": "r²SCAN", "starting_structure": "a calculated one, made by putting other elements into a structure from the Materials Project or the Crystallography Open Database and relaxing it with the learned potential PET-OMat"}, "values": {"refractive_index_at_long_wavelengths": 1.52, "electronic_permittivity": 2.32, "refractive_index_at_589_nm": 1.55, "abbe_number": 28, "onset_of_direct_absorption_at_1_per_μm_eV": 5.46, "onset_above_band_gap_eV": 0.53, "onset_of_direct_absorption_at_10_per_μm_eV": 5.47, "direct_absorption_at_589_nm_per_μm": 0, "efficiency_of_an_ideal_solar_cell_0.5_μm_thick_by_direct_absorption_percent": 0.0}, "ground_state": {"method": "r²SCAN", "program": "dft", "energy_above_hull_meV_per_atom": 51, "magnetic_order": "none"}, "notes_on_the_results": {"notes": ["Every transition is moved up by 0.82 eV, which makes the least direct gap 5.46 eV, as in HSE06. The band gap in HSE06 is 4.93 eV, and without phonons nothing is absorbed between the two.", "The transition across r²SCAN's least direct gap, at L, is allowed: its Kane energy 2|p|²/m is 3.84 eV, as a mean over polarisations.", "Up to 12 eV, the mean ε₂, smoothed, has peaks of 3.7 at 5.8 eV, 2.5 at 7.1 eV, 0.90 at 9.4 eV and 1.7 at 10.9 eV.", "The remaining notes are on the crystal's structure and ground state.", "The crystal lies 51 meV per atom above another structure of this formula, one from Alexandria in space group C2/c."]}, "run_times": {"this_property": ["HSE06 single point (8 atoms, 4×4×4 k-mesh): 10 s on 16 vCPUs (AMD EPYC).", "r²SCAN single point with independent-particle optics, 2 runs (8 atoms, 5×5×5 k-mesh): 5 s (1 k-point for the optics, 18 empty bands) and 22 s (30 empty bands) on 4 vCPUs (AMD EPYC).", "Together these used 4.5 vCPU-minutes."]}}